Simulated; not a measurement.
{"formula": "MnPd5In4", "space_group": "P4/mmm", "property": "magnetocrystalline anisotropy and orbital moments", "method": {"name": "r²SCAN with spin–orbit coupling, in the projected form, by second variation, summed by tetrahedra", "program": "dft", "known_error": "On 20 ferromagnetic metals in our tests, given their measured structures and orders, it had the measured easy direction for 16 and the anisotropy constant within a factor of two for 10, but another order can reverse its sign. r²SCAN has no unique form for spins that can tilt. On 60 random magnets with small cells, in the DFT code but with smearing, older PAW data and coarser k-meshes, the spin–orbit part in its multicollinear form, which we trust less, differed from the projected form's by a median of 21%, and had the other sign for 6. In the projected form, second variation came within 10% of self-consistent runs for 56 of the 58 of those that had both."}, "notes": ["The anisotropy is for 0 K, and includes the dipolar energy. We haven't tested the orbital moments against measurements.", "An element's sites are numbered as they come in the structure.", "The remaining notes are on the crystal's structure and ground state.", "r²SCAN can give a metal moments that are too large, or that the real one lacks, and can choose the wrong order."], "values": {"anisotropy_constant_MJ_per_m3": -0.11, "anisotropy_energy_meV_per_magnetic_atom": -0.12, "easy_plane_at_right_angles_to": "c", "direction_is_clear_of_the_k_point_error": true, "field_that_turns_it_out_of_the_plane_T": 0.95, "spin_magnetisation_T": 0.3, "orbital_moments_μB": {"spins along c": {"Mn": 0.014, "Pd2": 0.009}, "spins along a": {"Mn": 0.01, "Pd2": 0.01}}}, "structure": {"cell": {"a": 3.249, "c": 16.066}, "sites": [["Mn", "1a", 0, 0, 0], ["Pd", "1d", 0.5, 0.5, 0.5], ["Pd", "2h", 0.5, 0.5, 0.0922], ["Pd", "2h", 0.5, 0.5, 0.2946], ["In", "2g", 0, 0, 0.1919], ["In", "2g", 0, 0, 0.3972]], "relaxed_in": "r²SCAN", "starting_structure": "a calculated one from the Alexandria database"}, "ground_state": {"method": "r²SCAN", "program": "dft", "energy_above_hull_meV_per_atom": 18, "magnetic_order": "ferromagnetic"}, "notes_on_the_results": {"notes": ["Spin–orbit coupling is added to the collinear state by second variation. In r²SCAN the spin moments within atomic spheres are Mn 4.17, Pd2 0.11 μB.", "The spins lie in the plane at right angles to c. Along c they cost 0.119 meV per magnetic atom more, so K = −0.113 MJ/m³, to within about 0.009 from the k-points and how they are summed.", "In meV per magnetic atom, the energy along a less that along c is made of +0.026 from spin–orbit coupling in second variation with smearing, +0.010 from removing the smearing and −0.156 from the dipolar fields between the atoms (without a sample's shape). Half the change in each element's spin–orbit energy is Mn +0.053, Pd −0.040, In +0.013. That splits what two elements cause together equally between them, and would add up to the first part if second order were exact.", "Orbital moments are means over a site's atoms, projected on orthogonalised (Löwdin) atomic orbitals, in second variation, and positive where parallel to the atom's spin.", "As a magnet it has no easy axis, and so no magnetic hardness.", "The dipolar part is summed over the spin density of the run without spin–orbit coupling. It leaves out each atom's field on itself, taking an atom to be all the points that lie nearest to it. With touching spheres as the atoms, it would be −0.155 meV per magnetic atom, in place of −0.156.", "In its projected form, r²SCAN sees the spin density only along the direction that is being tested, so a tilt of the spins away from that direction has no exchange field.", "The finest k-mesh has 2,304 points. The directions' energies are summed on it by tetrahedra, which have no smearing but converge more slowly with the k-mesh. The density, the spin and orbital moments and the elements' shares have a Gaussian smearing of 0.1 eV. The PAW data and the cutoff, of 528 eV, are the defaults of the DFT code."]}, "run_times": {"this_property": ["r²SCAN single point (10 atoms, 288 k-points, spin-polarised): 47 s on 4 vCPUs (Intel Xeon).", "NumPy and SciPy, dipolar sum over the spin density: 10 s on 4 vCPUs (Intel Xeon).", "r²SCAN single point with force-theorem magnetic anisotropy, continued from the converged state (10 atoms, 288 k-points, 2,304-point k-mesh for the non-self-consistent bands, spin-polarised): 6.3 min on 4 vCPUs (Intel Xeon).", "Together these used 29 vCPU-minutes."]}}